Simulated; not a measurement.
{"film": "borosilicate glass with four B to 15 Si", "guest": "Pb", "charge": "+1", "method": "Plane-wave PAW DFT in our DFT code, at Γ, in fixed periodic cells with one added atom of the guest. Many starts were proposed by a learned potential, and r²SCAN found every structure here, with a cutoff of 330 eV, coarse grids and a held total spin. Energies are single points at those structures, with a free spin and the program's search for lower electronic states, in r²SCAN, r²SCAN+rVV10 and PBEsol at 570 eV, and in HSE06 and DD-PBE0 at 510 eV. (The cutoffs are smooth, and the program's warnings quote their upper ends, 10% higher.) Another method may prefer another site, spin or path than r²SCAN's. DD-PBE0 is PBE0 with 1/ε∞ of exact exchange, here 0.47. A full shell with a wide gap was tested for a magnetic state only in r²SCAN. There is no spin–orbit coupling, and no thermal or zero-point term. A cell's highest filled and lowest empty Kohn–Sham levels are given where they lie at the guest, shifted for its images, which can put them outside the gap.", "cells": "The film is modelled by 5 periodic cells, with no surface, which were chosen from 12 for a low energy and a wide gap. Each was built from chosen groups, with no dangling bond, by Wooten, Winer and Weaire's bond switching on our own rough springs, at a chosen 2.12 g/cm³, so its chemistry is assumed, and a deposited film has more defects. The learned potential PET-MAD-S 1.6 then relaxed each, with or without a brief anneal, and kept whichever of 40 or more local disturbances lowered it, and r²SCAN+rVV10 relaxed it to zero stress. This record uses 2 of them.", "check_against_measurements": "This film and charge haven't been checked. In the method's main check, which it missed, singly charged ions' barriers in SiO₂ and As₂Se₃ were about a quarter too low. Six looser comparisons were from 56% too low to 31% too high, and four disputed or doubtful measurements were missed by factors of 2 to 9.", "known_errors": "Cells' barriers scatter by a median 21% of their mean. A missed chain leaves a barrier too high, and a missed site too low. Searched twice as hard from another seed, 11 barriers under 2.8 eV moved by a mean of 7% (37% at worst). Higher ones are usually too high: 11 moved by a mean of 12% (39% at worst), mostly downwards. The RPA, at r²SCAN's structures, differed from 113 full shells' barriers by a mean of 4%, and VASP's r²SCAN from 14 barriers by 1%. In cells four times as large, 9 barriers at charge +1 moved by a mean of 1.4%, and 3 other saddles weren't found again. Real films have rarer and deeper traps, and other defects, than a few small cells do.", "film_alone": {"atoms_in_a_cell": {"Si": 30, "B": 8, "O": 72}, "density_g_per_cm3": 2.11, "r²SCAN_permittivity_at_Γ_as_a_median_of_three_cells": {"static": 3.62, "optical": 2.11}, "gap_at_Γ_eV": {"r²SCAN": 6.36, "r²SCAN+rVV10": 6.22, "PBEsol": 5.68, "HSE06": 7.48, "DD-PBE0": 10.54}}, "definitions": "A cell's barrier is the highest top on the lowest chain of hops found that takes the guest from its lowest site to a site at least 10 Å away, and counts from the lowest site. The search, in r²SCAN, pulled the guest from the low sites in many directions, ran elastic bands between some of them, converged the saddles that mattered, and relaxed to both sides of each. The other methods were run only at the first site and r²SCAN's one or two highest tops, so they can miss their own highest. It's that atom's own barrier, with no field and no other defect. The charge is the whole cell's, and the barrier has no correction for its images. The film's strain energy is that of its atoms as they stand, with the guest taken away, over the untouched film. Its lasting change compares the last site with the first, each emptied and relaxed. Two of the film's atoms count as bonded up to 0.33 Å over their covalent radii's sum, unless both are Si, Ge, B or P and they share two or more N, O or C neighbours. A bond is listed as broken or made only if their distance also changes by over 0.5 Å, and a metal's contacts with metals, Si or Ge aren't listed.", "this_charge's_mean_energy_over_the_stablest_at_mid-gap_eV": {"r²SCAN": 0.0, "HSE06": 0.0}, "mean_barrier_eV": {"r²SCAN": 0.54, "r²SCAN+rVV10": 0.58, "PBEsol": 0.52, "HSE06": 0.46, "DD-PBE0": 0.49}, "methods_spread_percent_of_r²SCAN's": 22, "methods_agree_on_the_cells'_order": true, "rates": {"about": "log₁₀ of the rate a second of such a move, from each method's mean barrier, with an assumed prefactor of 10¹³ a second, no field, and the film and the charge unchanged. An error of 0.2 eV is 1.5 powers of ten at 400 °C.", "100 °C": {"r²SCAN": 5.7, "r²SCAN+rVV10": 5.2, "PBEsol": 6.0, "HSE06": 6.8, "DD-PBE0": 6.4, "r²SCAN's_slowest_and_fastest_cells": [4.5, 6.9]}, "400 °C": {"r²SCAN": 9.0, "r²SCAN+rVV10": 8.7, "PBEsol": 9.1, "HSE06": 9.6, "DD-PBE0": 9.3, "r²SCAN's_slowest_and_fastest_cells": [8.3, 9.6]}}, "by_cell": {"cell 1": {"search": "78 pulls and 7 bands met 23 sites and 6 converged saddles, in 3,353 force calls, until nothing was left to try.", "barrier_eV": {"r²SCAN": 0.45, "r²SCAN+rVV10": 0.47, "PBEsol": 0.45, "HSE06": 0.4, "DD-PBE0": 0.4}, "r²SCAN": {"lowest_site": {"film's_bonds_changed": "none", "neighbours_Å": "O 2.66", "guest's_Bader_charge_e": 0.88, "cell's_moment_μB": 1.0, "guest's_Hirshfeld_moment_μB": 0.8, "highest_filled_level": {"over_the_film's_valence_edge_eV": 2.56, "share_on_the_guest": 0.75}, "lowest_empty_level": {"over_the_film's_valence_edge_eV": 4.14, "share_on_the_guest": 0.6}, "film's_strain_energy_eV": 0.37, "atoms_within_3.6_Å_of_the_guest_xyz": "O 0.96 -2.47 -0.20; O -0.56 2.79 0.33; O -2.35 1.36 -0.91; O -2.65 -1.09 -0.75; O 2.54 1.08 1.10; O 2.96 -1.42 0.46; B 2.33 -2.53 0.01; Si -1.83 2.88 -0.70"}, "highest_top": {"distance_from_the_lowest_site_Å": 4.2, "film's_bonds_changed_since_then": "none", "neighbours_Å": "O 2.58, O 2.62", "guest's_Bader_charge_e": 0.88, "cell's_moment_μB": 1.0, "guest's_Hirshfeld_moment_μB": 0.82, "highest_filled_level": {"over_the_film's_valence_edge_eV": 2.24, "share_on_the_guest": 0.77}, "lowest_empty_level": {"over_the_film's_valence_edge_eV": 3.38, "share_on_the_guest": 0.68}, "film's_strain_energy_eV": 0.39, "atoms_within_3.6_Å_of_the_guest_xyz": "O -0.50 2.39 0.83; O -2.02 1.41 -0.88; O -2.38 -0.88 -1.94; Si -2.05 2.52 0.30; B -2.78 -1.81 -1.01; O -0.98 -3.13 1.14; Si 0.82 3.37 0.87"}, "hops": [{"top_eV": 0.45, "neighbours_at_the_top_Å": "O 2.58, O 2.62", "next_site_eV": 0.15, "neighbours_there_Å": "O 2.63, O 2.63", "guest_moves_Å": 5.9, "film's_largest_move_Å": 0.3, "lesser_sites_passed": 2}, {"top_eV": 0.41, "neighbours_at_the_top_Å": "O 2.49, O 2.72", "next_site_eV": 0.35, "neighbours_there_Å": "O 2.65", "guest_moves_Å": 5.3, "film's_largest_move_Å": 0.2, "lesser_sites_passed": 2}], "film's_bonds_changed_at_the_end": "none", "lasting_change_in_the_film_eV": 0.0}}, "cell 2": {"search": "132 pulls and 5 bands met 37 sites and 15 converged saddles, in 5,570 force calls, of which the last 3,701 gained little or nothing.", "barrier_eV": {"r²SCAN": 0.63, "r²SCAN+rVV10": 0.69, "PBEsol": 0.6, "HSE06": 0.51, "DD-PBE0": 0.59}, "r²SCAN": {"lowest_site": {"film's_bonds_changed": "none", "neighbours_Å": "O 2.65, O 2.72", "guest's_Bader_charge_e": 0.89, "cell's_moment_μB": 1.0, "guest's_Hirshfeld_moment_μB": 0.75, "highest_filled_level": {"over_the_film's_valence_edge_eV": 2.95, "share_on_the_guest": 0.68}, "lowest_empty_level": {"over_the_film's_valence_edge_eV": 4.57, "share_on_the_guest": 0.56}, "film's_strain_energy_eV": 0.33, "atoms_within_3.6_Å_of_the_guest_xyz": "O -2.55 -0.04 -0.70; O 0.58 -1.37 2.27; O -2.25 -0.34 1.54; O 1.60 1.65 -1.76; O 2.60 1.36 0.68; B -3.07 0.12 0.56; O 0.39 -3.21 0.53; Si 2.35 2.42 -0.53; O 1.58 0.65 2.97; B 1.23 -0.62 3.25"}, "highest_top": {"distance_from_the_lowest_site_Å": 8.1, "film's_bonds_changed_since_then": "none", "neighbours_Å": "O 2.58", "guest's_Bader_charge_e": 0.89, "cell's_moment_μB": 1.0, "guest's_Hirshfeld_moment_μB": 0.78, "highest_filled_level": {"over_the_film's_valence_edge_eV": 2.35, "share_on_the_guest": 0.73}, "lowest_empty_level": {"over_the_film's_valence_edge_eV": 3.51, "share_on_the_guest": 0.67}, "film's_strain_energy_eV": 0.44, "atoms_within_3.6_Å_of_the_guest_xyz": "O 2.24 -0.93 0.88; O 0.37 -0.76 2.59; O 1.67 1.32 -2.23; O 2.18 2.41 0.21; Si 1.80 -1.49 2.39; O -1.46 0.87 3.01; Si 1.79 2.70 -1.33; O 0.28 3.30 -1.30"}, "hops": [{"top_eV": 0.18, "neighbours_at_the_top_Å": "O 2.67, O 2.67", "next_site_eV": 0.11, "neighbours_there_Å": "O 2.68", "guest_moves_Å": 1.4, "film's_largest_move_Å": 0.1}, {"top_eV": 0.48, "neighbours_at_the_top_Å": "O 2.57", "next_site_eV": 0.14, "neighbours_there_Å": "O 2.63, O 2.64, O 2.72", "guest_moves_Å": 3.4, "film's_largest_move_Å": 0.2, "lesser_sites_passed": 1}, {"top_eV": 0.63, "neighbours_at_the_top_Å": "O 2.58", "next_site_eV": 0.55, "neighbours_there_Å": "O 2.56, O 2.63", "guest_moves_Å": 5.8, "film's_largest_move_Å": 1.0, "lesser_sites_passed": 3}], "film's_bonds_changed_at_the_end": "none", "lasting_change_in_the_film_eV": 0.0}}}, "run_times": ["further relaxations at one charge, in r²SCAN at the searches' cutoff, in our DFT code, 2 runs (111 atoms): 153 to 181 s each on one H100.", "a stretch of the search for hops, in r²SCAN at the searches' cutoff, in our DFT code, 2 runs (111 atoms): 728 to 1,218 s each on one H100.", "single points in r²SCAN, with the search for lower states, in our DFT code, 4 runs (110 to 111 atoms): 203 to 700 s each on 8 vCPUs (AMD EPYC 9755).", "single points in r²SCAN, then r²SCAN+rVV10, then PBEsol, with the search for lower states, in our DFT code, 6 runs (111 atoms): 227 to 342 s each on 8 vCPUs (AMD EPYC 9755).", "single points in HSE06, then DD-PBE0, with the search for lower states, in our DFT code, 6 runs (111 atoms): 24 to 40 s each on one H100.", "relaxations of the film with the guest taken out, in r²SCAN at the searches' cutoff, in our DFT code, 2 runs (110 atoms): 380 to 539 s each on 4 vCPUs (AMD EPYC 9755)."]}